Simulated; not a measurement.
{"formula": "Cs2AgBiF6", "space_group": "Fm-3m", "property": "elastic stiffness", "method": {"name": "r²SCAN, from the stresses under strains of about 1% with the atoms relaxed, at 0 K", "program": "dft", "known_error": "In our tests of r²SCAN on semiconductors and insulators without moments, the bulk modulus was typically 6% from the measured one (167 crystals), and the shear modulus 4%, mostly too high (57)."}, "notes": ["The constants are the independent ones, in Voigt's notation.", "The first three moduli are a polycrystal's, as Hill's means of Reuss's and Voigt's bounds, and they give the sound speeds and the Debye temperature. The hydrostatic bulk modulus is a single crystal's, in the limit of zero pressure. The minimum conductivity is Cahill's estimate of what vibrations alone would carry in the same solid fully disordered, at high temperature, and isn't the crystal's.", "An elastically stable crystal can still have unstable vibrations.", "The values leave out spin–orbit coupling.", "The remaining notes are on the crystal's structure and ground state.", "r²SCAN puts Cu's and Ag's filled d levels too high, so such a compound's gap is typically 1 to 2 eV too narrow, and can close.", "With spin–orbit coupling a gap in r²SCAN is usually too narrow, so it needn't be nearer the real one than the gap without."], "structure": {"cell": {"a": 9.358}, "sites": [["Cs", "8c", 0.25, 0.25, 0.25], ["Ag", "4a", 0, 0, 0], ["Bi", "4b", 0.5, 0.5, 0.5], ["F", "24e", 0.2588, 0, 0]], "relaxed_in": "r²SCAN", "starting_structure": "a calculated one from the Materials Project"}, "values": {"bulk_modulus_GPa": 43.4, "shear_modulus_GPa": 12.5, "young_modulus_GPa": 34.2, "poisson_ratio": 0.37, "elastically_stable": true, "elastic_constants_GPa": {"C11": 67.1, "C12": 31.5, "C44": 9.8}, "density_g_per_cm3": 5.65, "hydrostatic_bulk_modulus_GPa": 43.4, "bulk_modulus_bounds_GPa": [43.4, 43.4], "shear_modulus_bounds_GPa": [12.0, 13.0], "universal_anisotropy_index": 0.42, "bulk_over_shear_modulus": 3.47, "young_moduli_along_x_y_z_GPa": [47.0, 47.0, 47.0], "linear_compressibilities_along_x_y_z_per_TPa": [7.69, 7.69, 7.69], "longitudinal_sound_speed_km_per_s": 3.26, "transverse_sound_speed_km_per_s": 1.49, "mean_sound_speed_km_per_s": 1.68, "debye_temperature_K": 182, "minimum_lattice_thermal_conductivity_W_per_m_K": 0.46}, "ground_state": {"method": "r²SCAN", "program": "dft", "energy_above_hull_meV_per_atom": 7, "magnetic_order": "none"}, "run_times": {"this_property": ["r²SCAN relaxation in a fixed cell for the elastic constants, 2 runs (10 atoms, 5×5×5 k-mesh, 3 steps): 10 to 12 s each on 16 vCPUs (Intel Xeon).", "r²SCAN relaxation in a fixed cell for the elastic constants (10 atoms, 5×5×5 k-mesh, 2 steps): 11 s on 4 vCPUs (Intel Xeon).", "Together these used 6.6 vCPU-minutes."]}}